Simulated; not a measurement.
{"formula": "Nb7Fe3B8", "space_group": "P6/mmm", "property": "magnetic moments under pressure", "method": {"name": "r²SCAN, from cells of slightly less and more volume with the shape and atoms relaxed, at 0 K", "program": "dft", "known_error": "In our tests of r²SCAN on three strongly magnetic metals, the net moment's fall with pressure was within 12% of the measured one in two of them, but three times too small in YFe₂, and in 29 crystals whose d ln m/d ln V was 1 or more, another meta-GGA found no magnetic order in half, and typically differed by a factor of two in the rest."}, "notes": ["The remaining notes are on the crystal's structure and ground state.", "r²SCAN puts the magnetic metals Cr, Fe and Co too low in energy beside many of their compounds, so one that has been made can seem unstable, most of all where that element is among its competing phases.", "r²SCAN can give a metal moments that are too large, or that the real one lacks, and can choose the wrong order."], "caution": "The crystal's structure or ground state is in some doubt; see the notes after the results.", "structure": {"cell": {"a": 8.36, "c": 3.282}, "sites": [["Nb", "1a", 0, 0, 0], ["Nb", "6l", 0.2119, 0.4238, 0], ["Fe", "3g", 0.5, 0, 0.5], ["B", "2d", "1/3", "2/3", 0.5], ["B", "6k", 0.2173, 0, 0.5]], "relaxed_in": "r²SCAN", "starting_structure": "a calculated one from the Open Quantum Materials Database"}, "values": {"log_moment_slope_with_log_volume": 1.4, "hydrostatic_bulk_modulus_GPa": 256}, "ground_state": {"method": "r²SCAN", "program": "dft", "energy_above_hull_meV_per_atom": 6, "magnetic_order": "ferrimagnetic"}, "notes_on_the_results": {"notes": ["With 2% less and more volume (steps of 0.02 in ln V), and the shape and atoms relaxed, in the same magnetic order, the pressure changes by +5.32 and −4.90 GPa, which is a bulk modulus of 256 GPa. Each 1% of volume changes a by 0.35% and c by 0.30%.", "The integral of the spin density's size, which is 0.46 μB per atom, changes by −2.82% when squeezed and by +2.78% when stretched, so d ln m/d ln V is 1.40. The net moment changes by −0.035 and +0.029 μB per formula unit.", "The remaining notes are on the crystal's structure and ground state.", "A non-collinear magnetic order, of which none was calculated, is likely to be lower."]}, "run_times": {"this_property": ["r²SCAN relaxation in a fixed cell, 6 runs (18 atoms, 468 k-points, spin-polarised): from 44 s (1 step) to 69 s (4 steps) on 16 vCPUs (Intel Xeon), summing to 5.1 min."]}}